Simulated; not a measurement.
{"formula": "C20H12Cl4N2O2", "space_group": "P-1", "property": "effective masses", "method": {"name": "r²SCAN+rVV10 without spin–orbit coupling or phonons, as the bare bands' conductivity masses, averaged over each edge's carriers at 300 K", "program": "The DFT code and BoltzTraP2 26.3.1"}, "notes": ["A carrier's mass is the harmonic mean over directions.", "The distance to the next band is the least at one k-point, among the states within 0.1 eV of the edge.", "Coordinates of k are in the reciprocal axes of the conventional cell.", "The remaining notes are on the crystal's structure and ground state.", "In a crystal of molecules, the gap in r²SCAN+rVV10 was typically 35 to 45% narrower than by G₀W₀ in our tests."], "caution": "Some of these results are doubtful; see the notes after them.", "structure": {"cell": {"a": 7.189, "b": 8.231, "c": 8.686, "alpha": 73.85, "beta": 67.6, "gamma": 79.12}, "sites": [["C", "2i", 0.0009, 0.0111, 0.2324], ["C", "2i", 0.0699, 0.3076, 0.1406], ["C", "2i", 0.0799, 0.6622, 0.7112], ["C", "2i", 0.1105, 0.143, 0.1122], ["C", "2i", 0.1481, 0.9556, 0.6199], ["C", "2i", 0.193, 0.7921, 0.587], ["C", "2i", 0.2655, 0.1092, 0.9617], ["C", "2i", 0.4015, 0.6289, 0.0851], ["C", "2i", 0.4237, 0.651, 0.9145], ["C", "2i", 0.4776, 0.4782, 0.1712], ["H", "2i", 0.0313, 0.8837, 0.2113], ["H", "2i", 0.1567, 0.4092, 0.0488], ["H", "2i", 0.3272, 0.7295, 0.1519], ["H", "2i", 0.3652, 0.7696, 0.8486], ["H", "2i", 0.411, 0.8474, 0.3671], ["H", "2i", 0.4599, 0.4632, 0.3041], ["O", "2i", 0.3319, 0.7531, 0.4469], ["N", "2i", 0.3909, 0.0814, 0.8383], ["Cl", "2i", 0.1326, 0.4618, 0.6712], ["Cl", "2i", 0.2794, 0.1186, 0.4682]], "relaxed_in": "r²SCAN+rVV10", "starting_structure": "a measured one from the Crystallography Open Database"}, "values": {"electron_mass_mₑ": 2.5, "electron_masses_by_direction_mₑ": {"at 2° from [10−1]": 1.1, "at 5° from [1−11]": 5.0, "at 16° from [110]": 8.9}, "electron_density_of_states_mass_mₑ": 3.0, "effective_density_of_conduction_states_at_300_K_per_cm3": 1.3e+20, "conduction_bottom_at": "zone-boundary point k = (0.5, 0, 0.5)", "distance_to_the_next_conduction_band_eV": 0.25, "hole_mass_mₑ": 5.8, "hole_masses_by_direction_mₑ": {"at 7° from [10−1]": 2.3, "at 13° from [110]": 21, "at 16° from [1−11]": 37}, "hole_density_of_states_mass_mₑ": 9.3, "effective_density_of_valence_states_at_300_K_per_cm3": 7.1e+20, "valence_top_at": "near k = (0.39, −0.32, 0.38)", "distance_to_the_next_valence_band_eV": 0.0}, "ground_state": {"method": "r²SCAN+rVV10", "program": "dft", "energy_above_hull_meV_per_atom": 329, "magnetic_order": "none"}, "notes_on_the_results": {"notes": ["The valence band comes within 0.02 eV of its top at the zone-boundary point k = (0.5, 0, 0.5) too.", "The remaining notes are on the crystal's structure and ground state.", "Its volume ends 6% smaller than in the measured structure from which it began. The calculation leaves out thermal and zero-point expansion."], "on_the_method": {"known_error": "We have no test on crystals of molecules or on bands as narrow as its holes', whose masses depend strongly on the functional, and whose real carriers often hop as small polarons."}}, "run_times": {"this_property": ["r²SCAN+rVV10 single point with band energies, 6 runs (40 atoms, 24 k-points): from 9 s (bands at 1 k-point) to 56 s (bands at 320 k-points) on 16 vCPUs, summing to 3.1 min.", "BoltzTraP2, band interpolation and Boltzmann transport (40 atoms, 7 bands, 453 irreducible k-points): 5 s on 4 vCPUs (AMD EPYC).", "Together these used 51 vCPU-minutes."]}}